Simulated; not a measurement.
{"formula": "Na2UTiN4", "space_group": "P2/m", "property": "spin–orbit splittings at the band edges", "method": {"name": "r²SCAN with spin–orbit coupling", "program": "dft", "known_error": "In our tests on 11 semiconductors with no atom heavier than tellurium, r²SCAN's split-off energies were typically 5% under the measured ones (in Carrier and Wei, arXiv:cond-mat/0403409), while its gaps are usually too narrow, and its spin splittings have had only one test against measurement (Sakano et al., arXiv:1205.3005)."}, "notes": ["The bands, and so the gap, were made self-consistent with spin–orbit coupling, with no atom moved.", "The crystal has an inversion, which with time reversal keeps every level twofold, so no band's spins are split.", "Coordinates of k are in the reciprocal axes of the conventional cell.", "The remaining notes are on the crystal's structure and ground state.", "In our tests against measurement, r²SCAN bound U₂N₃ too strongly, by 0.12 to 0.15 eV per atom, though it had UN's formation energy right.", "With spin–orbit coupling a gap in r²SCAN is usually too narrow, so it needn't be nearer the real one than the gap without."], "values": {"r²SCAN_gap_without_the_coupling_eV": 0.67, "r²SCAN_gap_with_the_coupling_eV": 0.5, "valence_top_at": "zone-boundary point k = (0.5, 0.5, 0)", "conduction_bottom_at": "zone-boundary point k = (0.5, 0, −0.5)", "valence_spin_splitting_meV": 0, "valence_spin_splitting_coefficient_α_eV_Å": 0, "conduction_spin_splitting_meV": 0, "conduction_spin_splitting_coefficient_α_eV_Å": 0}, "structure": {"cell": {"a": 5.509, "b": 3.35, "c": 5.852, "beta": 107.17}, "sites": [["Na", "1a", 0, 0, 0], ["Na", "1e", 0.5, 0.5, 0], ["U", "1f", 0, 0.5, 0.5], ["Ti", "1g", 0.5, 0, 0.5], ["N", "2m", 0.2402, 0, 0.6892], ["N", "2n", 0.2713, 0.5, 0.3152]], "relaxed_in": "r²SCAN", "starting_structure": "a calculated one from the Alexandria database"}, "ground_state": {"method": "r²SCAN", "program": "dft", "energy_above_hull_meV_per_atom": 11, "magnetic_order": "none"}, "notes_on_the_results": {"notes": ["Without the coupling, neither edge is a threefold level that lies clear of the other bands, so no split-off energy is given.", "The remaining notes are on the crystal's structure and ground state.", "At its size, the gap in r²SCAN is typically 20 to 40% too narrow, by our tests, and can be under half the real one."]}, "run_times": {"this_property": ["r²SCAN+SOC single point with band energies (8 atoms, 144 k-points, with a search for the band edges over many further k-points): 6 s on 16 vCPUs (AMD EPYC)."]}}